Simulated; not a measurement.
{"formula": "K2CuTaS4", "space_group": "Fddd", "property": "effective masses", "method": {"name": "r²SCAN+rVV10 without spin–orbit coupling or phonons, as the bare bands' conductivity masses, averaged over each edge's carriers at 300 K", "program": "The DFT code and BoltzTraP2 26.3.1", "known_error": "In our tests against HSE06 with spin–orbit coupling, r²SCAN's mean masses were 8% off for the electrons of 12 semiconductors and 13% off for the holes of nine, which were mostly too light."}, "notes": ["A carrier's mass is the harmonic mean over directions.", "The distance to the next band is the least at one k-point, among the states within 0.1 eV of the edge.", "Spin–orbit coupling on its heavy atoms can change the masses markedly.", "Coordinates of k are in the reciprocal axes of the conventional cell.", "The remaining notes are on the crystal's structure and ground state.", "r²SCAN+rVV10 puts Cu's and Ag's filled d levels too high, so such a compound's gap is typically 0.6 to 1.1 eV too narrow, and can close."], "structure": {"origin_choice": 2, "cell": {"a": 5.527, "b": 12.98, "c": 22.885}, "sites": [["K", "16g", 0.125, 0.125, 0.446], ["Cu", "8a", 0.125, 0.125, 0.125], ["Ta", "8b", 0.125, 0.125, 0.625], ["S", "32h", 0.1176, 0.2734, 0.9313]], "relaxed_in": "r²SCAN+rVV10", "starting_structure": "a calculated one, made by putting other elements into a structure from the Materials Project or the Crystallography Open Database and relaxing it with the learned potential PET-OMat"}, "values": {"electron_mass_mₑ": 2.1, "electron_masses_by_direction_mₑ": {"along a": 1.1, "along b": 2.2, "along c": 18}, "electron_density_of_states_mass_mₑ": 4.0, "effective_density_of_conduction_states_at_300_K_per_cm3": 2e+20, "conduction_bottom_at": "zone-boundary point k = (0, 0, 1)", "distance_to_the_next_conduction_band_eV": 0.0, "hole_mass_mₑ": 2.5, "hole_masses_by_direction_mₑ": {"along a": 1.1, "along b": 4.0, "along c": 21}, "hole_density_of_states_mass_mₑ": 5.7, "effective_density_of_valence_states_at_300_K_per_cm3": 3.4e+20, "valence_top_at": "near k = (0.47, 0, 0)", "distance_to_the_next_valence_band_eV": 0.0}, "ground_state": {"method": "r²SCAN+rVV10", "program": "dft", "energy_above_hull_meV_per_atom": 0, "magnetic_order": "none"}, "notes_on_the_results": {"notes": ["Two bands meet at the conduction bottom, to within 5 meV."]}, "run_times": {"this_property": ["r²SCAN+rVV10 single point with band energies, 5 runs (16 atoms, 20 k-points): from 5 s (bands at 42 k-points) to 49 s (bands at 262 k-points) on 16 vCPUs, summing to 2.4 min.", "r²SCAN+rVV10 single point with band energies, 2 runs (16 atoms, 20 k-points): 25 s (bands at 4 k-points) and 25 s (bands at 1 k-point) on 4 vCPUs (Intel Xeon).", "BoltzTraP2, band interpolation and Boltzmann transport (16 atoms, 11 bands, 501 irreducible k-points): 16 s on 4 vCPUs (AMD EPYC).", "Together these used 42 vCPU-minutes."]}}